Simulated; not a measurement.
{"material": "amorphous Zr₅₀Bi₂₈Ti₂₂ oxide", "nominal_atomic_percent": {"Bi": 9.79, "O": 65.03, "Ti": 7.69, "Zr": 17.48}, "how_its_cells_were_made": "The learned potential PET-MAD-S 1.6 cooled 6 melts of about 102 atoms (starting temperature 3700 to 4300 K) at 82 to 95 K/ps, with its pressure corrected to DFT's, to 45% of their starting temperature, and then to 300 K in a few ps. VASP, in r²SCAN+rVV10 without spin, then relaxed each glass's atoms and volume at 0 K. Springs kept the hot anions from pairing. So fast a quench leaves more disorder than a real glass has, and the composition may really crystallise or unmix.", "cell": "Number 3 of 6. One cell's values scatter about the glass's.", "atoms_in_the_cell": {"Bi": 10, "O": 67, "Ti": 8, "Zr": 18}, "structure": {"method": "A learned potential's quench, last relaxed in r²SCAN+rVV10 by our DFT code.", "cubic_cell_side_angstrom": 11.133, "positions_angstrom": {"Bi": [[10.12, 4.32, 2.06], [9.1, 10.84, 10.51], [1.04, 2.07, 7.52], [3.2, 6.66, 10.08], [6.28, 5.36, 6.99], [8.31, 2.34, 7.78], [4.95, 9.76, 8.42], [7.88, 4.93, 10.72], [4.98, 3.32, 3.0], [10.43, 5.04, 5.8]], "O": [[1.5, 3.35, 9.48], [6.08, 2.33, 4.8], [4.11, 4.72, 9.85], [7.48, 6.36, 1.12], [3.38, 2.42, 8.06], [0.67, 0.79, 9.42], [8.52, 8.44, 10.84], [2.79, 1.18, 2.97], [10.24, 0.96, 0.68], [1.68, 6.16, 8.3], [1.83, 9.94, 3.22], [7.52, 10.38, 3.81], [4.78, 7.06, 1.05], [4.28, 9.94, 1.48], [8.4, 7.29, 6.77], [10.24, 6.6, 1.05], [11.06, 8.36, 2.69], [1.56, 0.23, 0.74], [10.73, 3.95, 7.66], [10.35, 0.8, 7.12], [5.95, 9.31, 5.88], [3.53, 6.51, 5.6], [9.76, 6.23, 9.19], [6.44, 3.49, 8.2], [0.51, 2.87, 1.99], [8.38, 1.38, 5.03], [4.7, 8.52, 10.09], [8.29, 7.42, 3.54], [2.93, 3.59, 3.68], [0.01, 9.38, 5.44], [5.37, 1.22, 1.6], [4.44, 0.62, 6.13], [6.2, 6.88, 5.04], [6.81, 8.59, 1.74], [1.38, 5.84, 11.08], [9.76, 3.66, 4.22], [0.72, 5.47, 2.73], [2.7, 2.52, 0.35], [3.29, 10.74, 10.11], [2.86, 9.04, 5.34], [1.76, 1.14, 5.41], [5.09, 11.01, 3.87], [4.25, 7.96, 7.39], [2.32, 7.28, 2.96], [7.15, 11.02, 0.42], [6.43, 3.75, 0.6], [9.26, 10.15, 2.1], [4.77, 4.2, 6.11], [10.09, 9.27, 8.34], [1.85, 9.04, 8.34], [4.49, 5.48, 3.19], [4.79, 1.76, 10.23], [7.91, 4.2, 6.0], [1.07, 6.91, 5.32], [10.99, 9.5, 0.09], [6.96, 9.05, 8.97], [6.96, 6.46, 9.56], [6.68, 1.04, 7.3], [2.18, 8.23, 0.62], [1.11, 4.09, 5.19], [10.49, 3.82, 10.85], [8.42, 10.08, 6.19], [8.14, 1.85, 9.87], [10.81, 0.75, 3.44], [8.15, 2.02, 2.58], [4.79, 8.2, 3.45], [7.0, 4.56, 3.38]], "Ti": [[3.63, 8.24, 1.85], [10.12, 10.21, 6.76], [7.83, 3.23, 4.39], [0.88, 6.89, 1.47], [3.42, 3.1, 9.8], [1.09, 8.53, 4.21], [8.95, 0.64, 3.38], [4.63, 8.0, 5.33]], "Zr": [[6.16, 10.47, 2.22], [6.45, 7.98, 10.87], [9.01, 8.1, 1.72], [0.19, 10.48, 1.93], [6.51, 0.23, 5.39], [8.68, 7.86, 8.71], [2.48, 5.5, 4.16], [5.02, 2.43, 6.94], [3.57, 0.68, 0.68], [1.31, 2.35, 3.83], [0.22, 5.07, 9.43], [2.22, 7.61, 6.99], [6.19, 6.54, 2.85], [3.17, 11.07, 4.56], [0.62, 2.18, 11.13], [7.73, 8.35, 5.25], [6.53, 1.88, 11.13], [1.4, 10.11, 9.99]]}}, "density": {"method": "The volume that VASP's r²SCAN+rVV10 gave after the learned potential's quench.", "known_error": "It was 4% from the measured density (root mean square) in 45 oxide glasses and dense films.", "g_per_cm3": 6.24}, "thermal_conductivity": {"method": "Calculated by the harmonic theory of Allen and Feldman, in r²SCAN+rVV10 without spin, by our plane-wave PAW DFT code. That relaxed the cell's atoms again at its volume, to 0.003 eV/Å, and found its force constants by perturbation theory, at 500 eV and Γ. They were interpolated to 4×4×4 wavevectors, with the long-ranged forces of the Born charges. A mode's diffusivity sums its couplings to the others by the heat flux, and we gave that sum's delta function a Gaussian's standard deviation of 1 meV, which is four spacings of the lower half of the modes. The modes have Bose–Einstein statistics, and the structure is frozen at every temperature. Anharmonicity, the long free paths of sound waves, any electrons' heat and a film's interfaces are left out.", "known_error": "It usually reads low, and it failed its check on films. For about 55 bulk oxide glasses at room temperature, it gave a median 0.8 of the measured value, and 0.65 to 1.1 for eight in ten. About a quarter of those were measured as diffusivities, which we multiplied by our own heat capacities. For 19 oxide and nitride films the median was 0.8 too, but that range was 0.5 to 1.6, and it predicted the changes between one laboratory's films no better than assuming none. In–Zn and In–Ga–Zn oxides read 0.45 to 0.75, and no oxide of Hf or Zr could be checked. Other temperatures are nearly unchecked, and the cold values can be much lower still, as Si₃N₄'s was at 100 K.", "at_300_k_w_per_m_k": 0.786, "along_x_y_and_z_at_300_k_w_per_m_k": [0.864, 0.731, 0.763], "by_temperature_w_per_m_k": {"100 K": 0.359, "150 K": 0.519, "200 K": 0.639, "250 K": 0.725, "300 K": 0.786, "400 K": 0.861, "500 K": 0.903, "600 K": 0.927}}, "dielectric_response": {"method": "Perturbation theory in r²SCAN+rVV10 by our DFT code, on a shifted 2×2×2 mesh, with the ions' part from the harmonic modes at Γ. One soft mode can dominate that part in a cell.", "known_error": "These weren't themselves checked against measurements. In 356 oxide cells both constants were a median 2% above those of a method in VASP, whose static constant erred by about 25% against measured oxides. That one was 1.6 to 1.8 times too high for five of nine films with much La or Zr, and only 0.4 to 0.6 of the four highest measured constants, those of Nb₂O₅, SrTa₂O₆, LaLuO₃ and a bismuth borate.", "electronic_dielectric_constant": 5.06, "static_dielectric_constant": 25.4, "mean_born_charges_e": {"Bi": 4.28, "O": -2.62, "Ti": 4.81, "Zr": 5.23}}, "run_times": ["r²SCAN+rVV10 relaxation, perturbation theory with a field and Allen–Feldman sums in our DFT code (103 atoms): 710 s on 16 vCPUs (AMD EPYC)."]}